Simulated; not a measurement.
{"formula": "CeAm2O4", "space_group": "Pbam", "property": "magnetic ground state among collinear orders", "method": {"name": "r²SCAN+U (U = 1 eV on Ce)", "program": "dft", "known_error": "On oxides and halides of Ce and uranium we have tested it on only two measured magnets, which are too few to give its error."}, "notes": ["The moments are spins alone, and a site's is that within a sphere whose radius is about 0.4 of its atom's shortest bond.", "A label such as O1 counts that element's sites, in the structure's order.", "The values with spin–orbit coupling rest on a further run, with no atom moved and the spins started along c. All the others leave it out. A small change in Ce's spin doesn't show that the coupling matters little.", "The polarisation is averaged over about 0.1 eV.", "Nearly all the compounds of Am from which the hull is built are copies of like elements' compounds, so a missing competing phase is likelier than usual.", "A partly filled 5f shell has several states in r²SCAN, and a calculation can end in one that is up to 0.1 eV per atom above the lowest, with another gap and another ranking of the magnetic orders. In our tests against measurement, r²SCAN bound trivalent americium too weakly, by about 0.8 eV for each Am atom, and tetravalent by 0.4. So it can make americium divalent where it really isn't.", "The moments on americium are the spins alone, without the orbital moment. In trivalent americium, the usual kind, the orbital moment cancels the spin, so americium may really have no moment.", "The electrons with a U may settle in several states, and this is the lowest that a search found in this cell. The moment on Ce is the spin alone, without the orbital moment, which opposes the spin and is usually larger."], "caution": "Some of these results are doubtful; see the notes after them.", "structure": {"cell": {"a": 5.98, "b": 10.328, "c": 3.64}, "sites": [["Ce", "2a", 0, 0, 0], ["Am", "4h", 0.0505, 0.325, 0.5], ["O", "4g", 0.1647, 0.7875, 0], ["O", "4h", 0.2523, 0.0308, 0.5]], "relaxed_in": "r²SCAN+U (U = 1 eV on Ce)", "starting_structure": "a guess, made by putting other elements into another crystal's structure, with its cell estimated from like compounds, by learned potentials and a fit to DFT's volumes"}, "values": {"magnetic_order": "ferromagnetic", "kind_of_order_is_decided_in_this_method": false, "net_moment_μB_per_formula_unit": 14.0, "magnetisation_T": 1.45, "site_moments_μB": {"Ce": 0.89, "Am": 5.7, "O1": -0.05, "O2": -0.04}, "spin_polarisation_at_fermi_level_percent": 100, "whole_band_gap_of_the_insulating_spin_eV": 4.09, "with_spin_orbit": {"sizes_of_spin_moments_μB": {"Ce": 0.92, "Am": 5.49}, "net_spin_moment_μB_per_formula_unit": 13.67}, "without_it_on_the_same_k_points": {"sizes_of_spin_moments_μB": {"Ce": 0.89, "Am": 5.7}, "net_spin_moment_μB_per_formula_unit": 14.0}, "list_of_orders": [{"order": "parallel spins", "energy_meV_per_magnetic_atom": 0}, {"order": "spins opposed in none of the Am–Am pairs at 3.64 Å, none at 3.67 Å, none at 4.96 Å, 2/3 of the Ce–Ce pairs at 5.97 Å and half of the Am–Ce pairs at 3.72 Å", "energy_meV_per_magnetic_atom": 2.0}, {"order": "Am opposed to Ce (spins opposed in none of the Am–Am pairs at 3.64 Å, none at 3.67 Å, none at 4.96 Å, none of the Ce–Ce pairs at 5.97 Å and all of the Am–Ce pairs at 3.72 Å)", "energy_meV_per_magnetic_atom": 4.1}, {"order": "spins opposed in all of the Am–Am pairs at 3.64 Å, none at 3.67 Å, all at 4.96 Å, none of the Ce–Ce pairs at 5.97 Å and half of the Am–Ce pairs at 3.72 Å", "energy_meV_per_magnetic_atom": 10.1}]}, "ground_state": {"method": "r²SCAN+U", "program": "dft", "energy_above_hull_meV_per_atom": 2}, "notes_on_the_results": {"notes": ["By their coarse meshes of k-points, the list's energies can be several meV off.", "Two compounds that might be among its lowest competing phases, Ce₁₅AmO₂₄ (structure by analogy, space group C2, with 40 atoms in its primitive cell) and Ce₅Am₁₁O₂₄ (structure by analogy, space group P1, with 40 atoms in its primitive cell), went uncalculated, so the energy above the hull may be too low.", "The magnetic order is undecided, since the lowest states are too close to rank with confidence. One of them has a net moment of 13.1 μB per formula unit, and the values are for another. The pairs of Am spins that O bridges at over 140° are Am–O–Am at 4.96 Å (160°).", "This is the lowest state found from 25 collinear starts. The list's distances and energies, per Ce or Am atom, are from rougher runs with fewer k-points, on the structure relaxed from parallel spins. With the full k-points, and relaxed only where that promised a gain, the best other state lies 2.0 meV per Ce or Am atom higher. The list leaves out further states, from +10.2 up.", "It is a half-metal, with its gap in the minority spin. r²SCAN puts the filled 5f levels of americium too high and the empty ones too low, which can close a gap, and then makes its magnetic order and spin polarisation unreliable. Such salts are usually insulators, so the real crystal may well have a gap."]}}